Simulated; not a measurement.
{"formula": "K2FeC4O4", "space_group": "Fddd", "property": "electric field gradients and quadrupole couplings", "method": {"name": "r²SCAN", "program": "dft", "known_error": "In our tests on 74 crystals, 83 quadrupole couplings of various elements lay typically 10% from the measured ones, and within 25% four times in five, though small ones can be far off."}, "notes": ["The gradients are for atoms at rest. Vzz is the tensor's principal value of largest size. A coupling is the size of eQVzz/h, for the isotope's tabulated quadrupole moment Q (Stone, IAEA, INDC(NDS)-0833, 2021).", "The remaining notes are on the crystal's structure and ground state.", "The gap in r²SCAN is typically 20 to 30% too narrow, by our tests."], "structure": {"origin_choice": 2, "cell": {"a": 5.538, "b": 11.521, "c": 22.958}, "sites": [["K", "16g", 0.125, 0.125, 0.4483], ["Fe", "8a", 0.125, 0.125, 0.125], ["C", "32h", 0.0739, 0.3009, 0.3305], ["O", "32h", 0.0327, 0.2552, 0.9501]], "relaxed_in": "r²SCAN", "starting_structure": "a measured one from the Crystallography Open Database"}, "values": {"sites": {"K": {"Vzz_1e21_V_per_m2": 1.18, "asymmetry": 0.41, "Vzz_axis": "along c", "isotope": "39K", "quadrupole_coupling_size_MHz": 1.71, "highest_NQR_line_MHz": 0.882}, "Fe": {"Vzz_1e21_V_per_m2": 1.31, "asymmetry": 0.19}, "C": {"Vzz_1e21_V_per_m2": -5.62, "asymmetry": 0.12}, "O": {"Vzz_1e21_V_per_m2": 2.7, "asymmetry": 0.31, "isotope": "17O", "quadrupole_coupling_size_MHz": 1.67, "highest_NQR_line_MHz": 0.493}}}, "ground_state": {"method": "r²SCAN", "program": "dft", "energy_above_hull_meV_per_atom": 330, "magnetic_order": "none"}, "run_times": {"this_property": ["r²SCAN single point with electric field gradients (22 atoms, 160 k-points): 13 s on 16 vCPUs (Intel Xeon)."]}}